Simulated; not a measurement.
{"material": "amorphous SiO₂/largely crystalline HfO₂ with an oxide layer of 75% Sc and 25% Be", "family": "dipole layers between amorphous silica and largely crystalline hafnia", "design": {"dopant": "Be", "codopant": "Sc", "share": 75}, "added_cations_1e14_per_cm2": {"Be": 1.81, "Sc": 5.44}, "method": "Learned potentials made this structure. NEP89 quenched the two films, and PET-MAD relaxed them, and then, with every mass set to 25 u, melted the middle of the stack at 5000 K, held it at 3200 K for 4.5 ps, cooled it to 1400 K in 9 ps and then to 100 K, and relaxed it. r²SCAN at 500 eV (PAW, Γ point, dipole correction) then relaxed it for up to 12 steps, towards 0.12 eV/Å. Atoms tagged 0 stayed where the potentials put them, and those tagged 2 moved as one body. The undoped stacks' and crystalline oxides' values were calculated beforehand in the DFT code, with the same PAW files. A threshold shift is the vacuum step of a blank, which is the same stack with a layer of HfO₂, less this stack's.", "check_against_measurements": "This method missed its check: for six elements, differences between mean shifts were 0.32 V off, where 0.25 was allowed and predicting no change gives 0.44. That supports a large change's direction, and not its size. The other quantities are unchecked. No measured shift was compared for Be. Measured with Sc alone, in other stacks: −0.05 V for a whole film of its oxide, with fixed charge taken out (Adachi et al., ECS Transactions 11(4), 157, 2007).", "limits": "There is no silicon channel, gate metal or fixed charge, and the layer was put at the interface by hand. The potentials have no explicit long-range electrostatics. PET-MAD's energies favour large dipoles more than r²SCAN's do, so it probably exaggerates differences between layers. The slab's free faces can set its gap. The melt's height is fixed by an assumed volume for each oxide, which the added thickness mostly repeats.", "note": "This is one small glass. Its step scatters from glass to glass by 0.6 to 1.2 V, depending on the layer, so only the mean of many is a prediction. A state's shares are as the DFT code divides it among the atoms, and another division would give other shares.", "zero_of_the_shifts": "The blank only adds HfO₂ to HfO₂, which should shift nothing, yet its vacuum step lies 0.26 ± 0.05 V from that of the stack with no layer, for an unknown cause. So the zero of these shifts is unsure by about that much, and those from the blank were mostly more negative than the measured ones. This layer's mean shift is negative from the blank and positive from the stack with no layer, so the calculation doesn't show which way it moves a threshold.", "threshold_shift_of_all_cells_V": {"mean": -0.103, "standard_error": 0.061, "cells": 128, "mean_from_the_stack_with_no_layer": 0.162}, "r2SCAN": {"vacuum_step_hafnia_less_silica_eV": -0.71, "slab_gap_eV": 3.574, "highest_filled_state_shares": {"O": 0.92, "Si": 0.0, "Hf": 0.03, "Sc": 0.05, "Be": 0.0}, "lowest_empty_state_shares": {"O": 0.37, "Si": 0.01, "Hf": 0.45, "Sc": 0.17, "Be": 0.0}, "threshold_shift_V": -0.381, "largest_force_left_eV_per_angstrom": 0.366, "dopants": {"Be": {"effective_coordination_number": 2.94, "oxygen_bond_angstrom": 1.562, "share_of_its_oxygens_on_Si": 0.5, "share_of_its_oxygens_on_Hf": 0.5}, "Sc": {"effective_coordination_number": 4.63, "oxygen_bond_angstrom": 2.054, "share_of_its_oxygens_on_Si": 0.39, "share_of_its_oxygens_on_Hf": 0.65}}, "Si_O_Si_bridges": 43, "oxygens_on_one_Si": 10, "O_O_bonds": 0}, "structure_from_the_learned_potentials": {"cell_angstrom": [10.5, 10.5, 29.0], "elements": "O O O Si O O Si Si O O O O O O Si O O Si Si O O O Si O O Si Si Si Si O O O Si Si O O O O O O O O O Si O Si O O O O O O Si Si Si O Si O Si O Si O O Si O Si Si O O O O O O O Hf Hf O O O Hf O O O Hf O Hf Hf O O O O Hf O Hf O O Hf O Hf O Hf O O Hf O Hf O O O O O O Hf O O O O Hf Hf Hf O O O O O Hf O Hf O O O Hf Hf Hf O O Hf O Hf O O O O O Sc Be O O Be Sc O O O O O Sc Sc Sc O Sc O O O", "tags": "0101010001001100011110011111000000101000011100110011001110000000111100112121111221111222211111112111122221221222211122112221111212112112212211211111111111111111111", "positions_angstrom": [[1.491, 1.993, 9.04], [2.634, 4.319, 10.584], [9.067, 2.102, 5.534], [4.862, 8.531, 12.056], [9.126, 8.83, 7.692], [3.531, 5.43, 14.613], [10.117, 4.784, 8.416], [3.852, 3.66, 6.703], [1.049, 8.034, 7.758], [7.322, 5.386, 13.23], [8.272, 7.332, 5.691], [5.706, 0.946, 8.261], [7.716, 2.257, 9.818], [0.151, 10.21, 9.101], [5.2, 6.271, 7.318], [8.322, 10.027, 5.496], [3.523, 3.583, 8.263], [0.793, 0.867, 10.004], [2.037, 1.777, 14.91], [9.347, 3.996, 14.33], [6.113, 9.586, 12.474], [2.605, 4.09, 5.791], [10.39, 8.672, 8.694], [2.288, 3.579, 13.076], [9.655, 6.107, 12.297], [9.038, 2.95, 10.479], [7.606, 9.871, 11.701], [8.791, 4.86, 13.024], [1.323, 4.971, 6.165], [8.034, 4.657, 5.888], [4.728, 7.453, 6.312], [4.507, 6.543, 8.765], [7.152, 0.854, 9.012], [3.943, 8.838, 6.608], [2.456, 7.952, 10.274], [4.949, 4.838, 6.613], [9.799, 4.316, 9.929], [9.481, 3.463, 7.712], [6.614, 1.457, 5.815], [8.233, 0.871, 7.793], [0.058, 4.29, 5.426], [7.248, 10.182, 10.121], [4.821, 3.691, 12.626], [3.841, 7.878, 9.411], [1.112, 4.947, 7.793], [1.286, 8.006, 6.146], [10.158, 1.763, 10.803], [3.523, 2.184, 10.81], [4.82, 10.1, 6.181], [6.773, 6.34, 7.579], [8.762, 3.481, 12.012], [10.064, 7.689, 9.969], [9.26, 3.594, 6.094], [5.319, 1.043, 6.671], [2.761, 3.006, 9.567], [1.68, 0.004, 11.053], [3.35, 3.495, 11.881], [9.29, 6.03, 7.776], [9.034, 8.709, 6.067], [0.013, 8.662, 5.418], [8.076, 6.075, 6.695], [2.578, 8.879, 5.757], [1.52, 6.485, 5.668], [8.101, 0.973, 6.17], [8.264, 0.587, 12.458], [2.012, 8.967, 11.499], [9.83, 7.594, 11.605], [0.694, 8.308, 12.191], [3.565, 8.89, 8.187], [4.25, 2.17, 6.275], [4.994, 8.325, 10.471], [8.483, 8.5, 11.867], [6.87, 5.421, 22.876], [5.928, 0.469, 15.008], [4.158, 5.658, 22.976], [1.37, 7.124, 18.091], [8.45, 2.903, 17.1], [3.32, 9.648, 20.83], [0.866, 1.391, 13.899], [4.274, 1.755, 23.015], [8.182, 0.306, 23.018], [7.761, 5.44, 17.64], [5.818, 3.781, 19.43], [9.417, 9.091, 19.184], [6.035, 6.961, 15.504], [6.939, 7.348, 22.19], [1.376, 3.614, 21.407], [5.236, 7.371, 23.409], [10.456, 3.538, 22.995], [5.665, 9.192, 17.355], [8.606, 3.819, 19.693], [9.356, 2.129, 18.968], [8.13, 7.701, 18.592], [1.892, 3.76, 17.689], [8.321, 1.314, 20.62], [2.803, 8.69, 18.065], [9.532, 9.128, 22.811], [2.804, 5.707, 17.54], [6.484, 7.164, 17.518], [6.084, 3.733, 15.256], [7.58, 0.563, 16.416], [7.998, 8.106, 23.582], [8.285, 6.231, 21.045], [9.148, 5.158, 22.57], [5.665, 2.005, 21.582], [4.583, 9.205, 19.197], [2.688, 2.164, 21.934], [4.868, 5.445, 21.161], [8.705, 0.306, 18.128], [2.304, 5.07, 22.413], [2.952, 0.047, 23.175], [8.457, 9.062, 21.101], [6.36, 3.926, 21.428], [0.306, 5.194, 18.091], [2.513, 6.65, 19.938], [2.446, 3.949, 19.708], [10.231, 6.818, 23.056], [4.147, 8.985, 22.645], [6.056, 8.794, 14.673], [1.569, 10.388, 17.895], [4.605, 3.705, 23.49], [5.466, 0.066, 23.136], [7.993, 3.345, 22.474], [10.473, 7.371, 19.679], [5.277, 5.491, 17.43], [6.464, 3.874, 17.283], [6.062, 1.739, 17.331], [9.359, 1.85, 22.352], [7.75, 9.243, 15.622], [0.18, 0.4, 22.963], [5.174, 7.246, 19.106], [4.055, 5.386, 19.147], [6.802, 0.165, 21.51], [9.147, 5.718, 19.178], [0.648, 10.346, 19.695], [2.851, 7.398, 22.871], [1.661, 0.268, 21.442], [4.129, 8.96, 15.22], [1.268, 6.875, 21.664], [5.772, 8.819, 21.242], [0.245, 2.025, 20.795], [0.038, 5.163, 21.002], [0.81, 8.844, 21.778], [3.576, 0.492, 18.298], [9.582, 1.835, 13.288], [2.533, 4.282, 14.419], [0.731, 2.077, 18.063], [1.878, 3.312, 15.581], [8.843, 3.082, 15.572], [3.308, 7.017, 15.809], [3.862, 3.286, 17.759], [8.572, 1.635, 15.008], [2.076, 0.602, 16.075], [1.504, 7.234, 16.066], [3.364, 9.075, 12.4], [4.227, 0.172, 16.213], [4.875, 1.913, 18.947], [5.438, 2.289, 14.082], [5.268, 7.381, 13.09], [5.532, 5.472, 14.011], [3.657, 1.647, 14.58], [5.836, 0.257, 19.667], [0.216, 8.934, 17.608]]}, "structure_after_r2SCAN": {"cell_angstrom": [10.5, 10.5, 29.0], "elements": "O O O Si O O Si Si O O O O O O Si O O Si Si O O O Si O O Si Si Si Si O O O Si Si O O O O O O O O O Si O Si O O O O O O Si Si Si O Si O Si O Si O O Si O Si Si O O O O O O O Hf Hf O O O Hf O O O Hf O Hf Hf O O O O Hf O Hf O O Hf O Hf O Hf O O Hf O Hf O O O O O O Hf O O O O Hf Hf Hf O O O O O Hf O Hf O O O Hf Hf Hf O O Hf O Hf O O O O O Sc Be O O Be Sc O O O O O Sc Sc Sc O Sc O O O", "tags": "0101010001001100011110011111000000101000011100110011001110000000111100112121111221111222211111112111122221221222211122112221111212112112212211211111111111111111111", "positions_angstrom": [[1.491, 1.993, 9.04], [2.542, 4.387, 10.512], [9.067, 2.102, 5.534], [4.849, 8.713, 11.913], [9.126, 8.83, 7.692], [3.331, 5.762, 14.422], [10.117, 4.784, 8.416], [3.852, 3.66, 6.703], [1.049, 8.034, 7.758], [7.12, 5.535, 12.982], [8.272, 7.332, 5.691], [5.706, 0.946, 8.261], [7.628, 2.292, 9.793], [0.159, 10.223, 9.033], [5.2, 6.271, 7.318], [8.322, 10.027, 5.496], [3.523, 3.583, 8.263], [0.714, 0.897, 9.972], [1.815, 2.228, 14.776], [9.034, 4.163, 14.3], [6.088, 9.748, 12.357], [2.605, 4.09, 5.791], [10.39, 8.672, 8.694], [2.152, 3.767, 13.014], [9.577, 6.17, 12.278], [8.96, 2.985, 10.454], [7.631, 9.946, 11.685], [8.591, 4.985, 12.934], [1.323, 4.971, 6.165], [8.034, 4.657, 5.888], [4.728, 7.453, 6.312], [4.507, 6.543, 8.765], [7.152, 0.854, 9.012], [3.943, 8.838, 6.608], [2.466, 7.964, 10.285], [4.949, 4.838, 6.613], [9.75, 4.35, 9.921], [9.481, 3.463, 7.712], [6.614, 1.457, 5.815], [8.233, 0.871, 7.793], [0.058, 4.29, 5.426], [7.326, 10.177, 10.088], [4.688, 3.867, 12.617], [3.833, 7.88, 9.396], [1.112, 4.947, 7.793], [1.286, 8.006, 6.146], [10.052, 1.787, 10.683], [3.458, 2.278, 10.846], [4.82, 10.1, 6.181], [6.773, 6.34, 7.579], [8.64, 3.556, 11.964], [10.059, 7.734, 9.985], [9.26, 3.594, 6.094], [5.319, 1.043, 6.671], [2.718, 3.036, 9.56], [1.566, 0.042, 11.046], [3.248, 3.629, 11.852], [9.29, 6.03, 7.776], [9.034, 8.709, 6.067], [0.013, 8.662, 5.418], [8.076, 6.075, 6.695], [2.578, 8.879, 5.757], [1.52, 6.485, 5.668], [8.101, 0.973, 6.17], [8.232, 0.674, 12.452], [1.987, 9.03, 11.467], [9.823, 7.652, 11.622], [0.72, 8.312, 12.2], [3.565, 8.89, 8.187], [4.25, 2.17, 6.275], [5.019, 8.421, 10.359], [8.503, 8.588, 11.891], [6.54, 5.985, 22.754], [5.609, 0.698, 14.902], [3.828, 6.222, 22.854], [1.095, 7.68, 17.937], [8.177, 3.44, 17.077], [2.981, 10.198, 20.705], [0.607, 1.786, 13.819], [3.945, 2.32, 22.894], [7.852, 0.871, 22.896], [7.492, 5.989, 17.549], [5.506, 4.305, 19.321], [9.157, 9.604, 19.121], [5.854, 7.276, 15.369], [6.61, 7.913, 22.068], [1.046, 4.178, 21.285], [4.907, 7.935, 23.287], [10.126, 4.103, 22.874], [5.417, 9.897, 17.267], [8.303, 4.361, 19.584], [9.041, 2.654, 18.858], [7.865, 8.236, 18.502], [1.568, 4.301, 17.568], [7.987, 1.877, 20.505], [2.56, 9.264, 17.826], [9.203, 9.693, 22.689], [2.523, 6.232, 17.4], [6.278, 7.673, 17.37], [5.911, 4.162, 15.217], [7.062, 0.767, 16.524], [7.669, 8.671, 23.461], [7.955, 6.795, 20.923], [8.818, 5.722, 22.448], [5.335, 2.569, 21.461], [4.253, 9.744, 19.109], [2.359, 2.729, 21.812], [4.538, 6.01, 21.039], [8.383, 0.785, 18.067], [1.974, 5.635, 22.291], [2.623, 0.612, 23.053], [8.127, 9.626, 20.979], [6.03, 4.491, 21.306], [0.025, 5.762, 17.97], [2.242, 7.256, 19.78], [2.085, 4.548, 19.582], [9.902, 7.382, 22.934], [3.818, 9.549, 22.524], [5.803, 9.088, 14.538], [1.248, 10.966, 17.78], [4.276, 4.27, 23.368], [5.136, 0.63, 23.014], [7.663, 3.91, 22.352], [10.209, 7.907, 19.585], [5.022, 5.996, 17.314], [6.224, 4.387, 17.247], [5.735, 2.25, 17.211], [9.03, 2.414, 22.231], [7.364, 9.429, 15.701], [-0.15, 0.965, 22.841], [4.893, 7.817, 18.905], [3.763, 5.936, 19.008], [6.472, 0.73, 21.388], [8.873, 6.26, 19.084], [0.314, 10.919, 19.582], [2.521, 7.963, 22.75], [1.332, 0.833, 21.32], [3.884, 9.178, 15.111], [0.938, 7.44, 21.542], [5.443, 9.384, 21.121], [-0.078, 2.591, 20.673], [-0.292, 5.723, 20.877], [0.48, 9.409, 21.657], [3.22, 1.039, 18.221], [9.247, 2.041, 13.447], [2.347, 4.623, 14.281], [0.422, 2.602, 17.926], [1.653, 3.749, 15.464], [8.411, 3.368, 15.555], [2.999, 7.326, 15.639], [3.527, 3.848, 17.698], [8.065, 1.904, 15.078], [1.767, 1.046, 15.943], [1.206, 7.694, 15.908], [3.375, 9.292, 12.267], [3.838, 0.405, 16.097], [4.518, 2.447, 18.816], [5.281, 2.606, 14.169], [5.166, 7.586, 12.974], [5.382, 5.753, 13.939], [3.442, 2.01, 14.545], [5.494, 0.812, 19.559], [-0.057, 9.463, 17.508]]}, "run_times": ["melt and quench of 2 cells with the learned potential PET-MAD, 64 runs (163 atoms): 2,626 to 5,977 s each on 4 vCPUs (AMD EPYC, Intel Xeon).", "r²SCAN relaxation, 128 runs (163 atoms): 97 to 1,027 s each on 16 vCPUs (AMD EPYC, Intel Xeon).", "HSE06 single point, 4 runs (163 atoms): 608 to 987 s each on 16 vCPUs (AMD EPYC, Intel Xeon)."]}